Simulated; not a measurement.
{"formula": "Rb2ThSi3O9", "space_group": "P6_3/m", "property": "electric field gradients and quadrupole couplings", "method": {"name": "r²SCAN", "program": "dft", "known_error": "In our tests on 74 crystals, 83 quadrupole couplings of various elements lay typically 10% from the measured ones, and within 25% four times in five, though small ones can be far off."}, "notes": ["The gradients are for atoms at rest. Vzz is the tensor's principal value of largest size. A coupling is the size of eQVzz/h, for the isotope's tabulated quadrupole moment Q (Stone, IAEA, INDC(NDS)-0833, 2021). A site's number counts its element's sites in the structure's order.", "Spin–orbit coupling is left out, which can move the gradients at and beside Th. In our tests it moved some heavy elements' by next to nothing, and Bi's in Bi₂Se₃ by over half.", "We haven't compared a gradient at Th with measurement, so the known error doesn't cover it.", "The remaining notes are on the crystal's structure and ground state.", "The gap in r²SCAN is typically 20 to 30% too narrow, by our tests."], "caution": "Some of these results are doubtful; see the notes after them.", "structure": {"cell": {"a": 7.312, "c": 10.644}, "sites": [["Rb", "4f", "1/3", "2/3", 0.0566], ["Th", "2b", 0, 0, 0], ["Si", "6h", 0.4013, 0.1316, 0.25], ["O", "6h", 0.4913, 0.3882, 0.25], ["O", "12i", 0.0288, 0.7548, 0.6224]], "relaxed_in": "r²SCAN", "starting_structure": "a measured one from the Crystallography Open Database"}, "values": {"sites": {"Rb": {"Vzz_1e21_V_per_m2": 5.63, "asymmetry": 0.0, "Vzz_axis": "along c", "isotope": "87Rb", "quadrupole_coupling_size_MHz": 18.2, "highest_NQR_line_MHz": 9.08}, "Th": {"Vzz_1e21_V_per_m2": 1.08, "asymmetry": 0.0, "isotope": "229Th", "quadrupole_coupling_size_MHz": 81.2, "highest_NQR_line_MHz": 24.4}, "Si": {"Vzz_1e21_V_per_m2": 3.13, "asymmetry": 0.92}, "O1": {"Vzz_1e21_V_per_m2": 7.65, "asymmetry": 0.36, "isotope": "17O", "quadrupole_coupling_size_MHz": 4.73, "highest_NQR_line_MHz": 1.39}, "O2": {"Vzz_1e21_V_per_m2": 4.33, "asymmetry": 0.04, "isotope": "17O", "quadrupole_coupling_size_MHz": 2.68, "highest_NQR_line_MHz": 0.803}}}, "ground_state": {"method": "r²SCAN", "program": "dft", "energy_above_hull_meV_per_atom": 0, "magnetic_order": "none"}, "notes_on_the_results": {"notes": ["Where the asymmetry is near 1, Vzz's sign and axis say little."]}, "run_times": {"this_property": ["r²SCAN single point with electric field gradients (30 atoms, 100 k-points): 7 s on 16 vCPUs (AMD EPYC)."]}}